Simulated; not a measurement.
{"formula": "CaHI", "space_group": "P4/nmm", "property": "Seebeck coefficient against doping and temperature", "of": {"carriers": "holes"}, "method": {"name": "Boltzmann equation at a constant relaxation time, on r²SCAN's bands with spin–orbit coupling and without rVV10", "program": "The DFT code and BoltzTraP2 26.3.1", "known_error": "In our only tests with gaps over 1 eV in r²SCAN, on three oxides and TiCoSb, whose gaps reach 2.2 eV, it fell short of all 14 measured coefficients, typically by a third. Our checks add no k-points between the lines that a note describes, so a value can occasionally be off by several times what they show, above all where many bands cross near an edge, as in a supercell."}, "notes": ["Each mass is that of one parabolic band with as many holes and the same conductivity or Seebeck coefficient.", "The values without an axis are for grains of all orientations side by side.", "While one sign of carrier conducts, the coefficient depends on how the relaxation time changes with energy, and not on its length. The second set of values has scattering in proportion to the density of states, which in doped crystals missed measurements by more, nearly always falling short, and sometimes had the wrong sign.", "Doping only moves the Fermi level in the static crystal's bands, which is crude at 10²¹ per cm³. Phonon drag and polarons are left out, and whether the crystal can be so doped or so heated isn't calculated.", "The remaining notes are on the crystal's structure and ground state.", "The gap in r²SCAN+rVV10 is typically 20 to 30% too narrow, by our tests.", "With spin–orbit coupling a gap in r²SCAN+rVV10 is usually too narrow, so it needn't be nearer the real one than the gap without."], "caution": "Some of these results are doubtful; see the notes after them.", "values": {"net_doping_per_cm3": [1e+18, 1e+19, 1e+20, 1e+21], "seebeck_coefficient_microvolt_per_K": {"300 K": [487, 292, 124, 40], "600 K": [591, 394, 209, 89], "900 K": [666, 469, 278, 136]}, "seebeck_coefficient_with_scattering_by_density_of_states_microvolt_per_K": {"300 K": [426, 232, 71, -9], "600 K": [519, 322, 137, 7], "900 K": [579, 381, 190, 37]}, "seebeck_coefficient_by_axis_microvolt_per_K": {"a": {"300 K": [492, 298, 135, 66], "600 K": [621, 425, 243, 134], "900 K": [720, 523, 333, 186]}, "c": {"300 K": [484, 290, 120, 19], "600 K": [578, 380, 192, 47], "900 K": [633, 435, 242, 76]}}, "conductivity_over_relaxation_time_1e18_per_ohm_m_s": {"300 K": [0.037, 0.36, 3.2, 19], "600 K": [0.029, 0.29, 2.7, 18], "900 K": [0.024, 0.23, 2.2, 17]}, "conductivity_over_relaxation_time_by_axis_1e18_per_ohm_m_s": {"a": {"300 K": [0.015, 0.15, 1.4, 13], "600 K": [0.014, 0.14, 1.4, 13], "900 K": [0.014, 0.14, 1.4, 14]}, "c": {"300 K": [0.079, 0.78, 6.9, 31], "600 K": [0.06, 0.6, 5.4, 28], "900 K": [0.043, 0.43, 4.0, 23]}}, "fermi_level_below_the_valence_band_top_eV": {"300 K": [-0.08, -0.02, 0.07, 0.26], "600 K": [-0.23, -0.11, 0.03, 0.24], "900 K": [-0.4, -0.23, -0.04, 0.2]}, "conductivity_mass_in_electron_masses": {"300 K": [0.77, 0.78, 0.87, 1.5], "600 K": [0.96, 0.97, 1.0, 1.6], "900 K": [1.2, 1.2, 1.3, 1.7]}, "seebeck_mass_in_electron_masses": {"300 K": [0.95, 0.96, 1.0, 1.3], "600 K": [1.1, 1.1, 1.1, 1.6], "900 K": [1.3, 1.3, 1.3, 1.8]}, "highest_power_factor_over_relaxation_time_1e10_W_per_m_K2_s": {"300 K": 5.0, "600 K": 14, "900 K": 31}, "doping_at_that_power_factor_per_cm3": {"300 K": 8e+19, "600 K": 1e+21, "900 K": 1e+21}, "seebeck_coefficient_at_that_power_factor_microvolt_per_K": {"300 K": 138, "600 K": 89, "900 K": 136}, "with_a_coefficient_of_at_least_100_microvolt_per_K": {"highest_power_factor_over_relaxation_time_1e10_W_per_m_K2_s": {"600 K": 14}, "doping_at_that_power_factor_per_cm3": {"600 K": 7e+20}, "seebeck_coefficient_at_that_power_factor_microvolt_per_K": {"600 K": 100}}, "gap_of_these_bands_eV": 3.47}, "structure": {"origin_choice": 2, "cell": {"a": 4.002, "c": 8.773}, "sites": [["Ca", "2c", 0.25, 0.25, 0.1382], ["H", "2a", 0.75, 0.25, 0], ["I", "2c", 0.25, 0.25, 0.6826]], "relaxed_in": "r²SCAN+rVV10", "starting_structure": "a measured one from the Crystallography Open Database"}, "ground_state": {"method": "r²SCAN+rVV10", "program": "dft", "energy_above_hull_meV_per_atom": 0, "magnetic_order": "none"}, "notes_on_the_results": {"notes": ["The bands have a gap of 3.47 eV, against a gap of 3.67 eV without spin–orbit coupling.", "Within 0.3 eV of their top, the valence bands have maxima at Z (one valley). Valleys with a barrier of under 15 meV between them count as one. Where two bands cross, the interpolation can make the crossing look like a valley.", "The sums count the calculated bands' states within 1.2 eV of the band edges, with BoltzTraP2's limit on the Fermi function's argument (fd._FD_XMAX) set to 60. For the second set, our script finds the mean squared velocity at each energy in bins of 0.005 meV, on up to eight randomly shifted k-meshes.", "BoltzTraP2 interpolated the bands from 445 k-points that symmetry leaves distinct, and misses further points near the edges by about 1 meV. The crystal's lattice planes lie up to 8.8 Å apart, so each k-point near a band edge was put on a line of 12 across the zone, at right angles to those planes. As a check, the sums were repeated with lines of half as many, and with a Fourier series that is smoother from one line to the next, each time with other random shifts. That changes the given tables of Seebeck coefficients and conductivities by 1% or less, with a coefficient's size taken as at least 86 μV/K and at most 500.", "The highest power factor is sought among the dopings of 10¹⁷ to 10²¹ per cm³ that give the coefficient the carriers' own sign, and leave the Fermi level within 0.5 eV of the gap. At 600 and 900 K it is still rising at one of those limits. At 600 K its coefficient is under 100 μV/K in size, so the carriers' own conduction of heat would leave a poor thermoelectric.", "The remaining notes are on the crystal's structure and ground state.", "Its volume ends 5% smaller than in the measured structure from which it began. The calculation leaves out thermal and zero-point expansion."]}, "run_times": {"this_property": ["r²SCAN single point, 2 runs (6 atoms): 5 s (64 k-points) and 7 s (294 k-points) on 4 vCPUs (AMD EPYC).", "r²SCAN single point with band energies, 2 runs (6 atoms, 64 k-points): 5 s (bands at 13 k-points) and 9 s (bands at 65 k-points) on 4 vCPUs (AMD EPYC).", "r²SCAN+SOC single point with band energies, 2 runs (6 atoms, 64 k-points): 14 s (bands at 40 k-points) and 20 s (bands at 116 k-points) on 16 vCPUs (Intel Xeon).", "r²SCAN+SOC single point with band energies (6 atoms, 64 k-points, bands at 36 k-points): 23 s on 4 vCPUs (Intel Xeon).", "r²SCAN+SOC single point with band energies, 2 runs (6 atoms, 64 k-points): 33 s (bands at 148 k-points) and 40 s (bands at 147 k-points) on 4 vCPUs (Intel Xeon).", "BoltzTraP2, band interpolation and Boltzmann transport, 3 runs (6 atoms, 8 bands): from 11 s (299 irreducible k-points) to 16 s (445 irreducible k-points) on 4 vCPUs (AMD EPYC), summing to 41 s.", "BoltzTraP2, band interpolation and search for valleys (6 atoms, 8 bands, 156 irreducible k-points): 3 s on 4 vCPUs (AMD EPYC).", "Together these used 20 vCPU-minutes."]}}